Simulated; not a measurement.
{"formula": "Mg2ZrAg", "space_group": "P4/mmm", "property": "magnetic ordering temperature, exchange couplings and magnons", "method": {"name": "r²SCAN linear response, with a classical Monte Carlo", "program": "The DFT code and UppASD 6.0.2"}, "notes": ["The spins are turned slightly, with all the electrons free to relax, and the energy is mapped on E = −Σ J e·e over pairs of unit vectors, so a positive J favours parallel spins.", "The model leaves out anisotropy, which can hold a collinear order against a small gain.", "The Curie–Weiss temperature is much rougher than an ordering temperature, and can have the wrong sign where couplings compete.", "A coupling's neighbours are the number of such pairs that an atom of its first site has, on average.", "The remaining notes are on the crystal's structure and ground state.", "r²SCAN can give a metal moments that are too large, or that the real one lacks, and can choose the wrong order."], "caution": "Some of these results are doubtful; see the notes after them.", "values": {"neel_temperature_K": null, "mean_field_temperature_K": null, "curie_weiss_temperature_K": 97, "model_keeps_the_order": false, "magnon_bandwidth_meV": null, "mean_spins_with_what_they_induce_μB": {"Zr": 0.71}, "chief_couplings": [{"pair": "Zr–Zr", "distance_Å": 3.1, "neighbours": 2, "spins": "parallel", "J_meV": 17.3}, {"pair": "Zr–Zr", "distance_Å": 3.1, "neighbours": 2, "spins": "opposed", "J_meV": 8.0}, {"pair": "Zr–Zr", "distance_Å": 4.39, "neighbours": 2, "spins": "parallel", "J_meV": -5.7}, {"pair": "Zr–Zr", "distance_Å": 4.39, "neighbours": 2, "spins": "opposed", "J_meV": 1.9}, {"pair": "Zr–Zr", "distance_Å": 6.21, "neighbours": 4, "spins": "opposed", "J_meV": -7.0}, {"pair": "Zr–Zr", "distance_Å": 6.94, "neighbours": 2, "spins": "parallel", "J_meV": 2.5}, {"pair": "Zr–Zr", "distance_Å": 6.94, "neighbours": 6, "spins": "67% opposed", "J_meV": 0.5}, {"pair": "Zr–Zr", "distance_Å": 8.98, "neighbours": 8, "spins": "half opposed", "J_meV": 1.1}, {"pair": "Zr–Zr", "distance_Å": 9.51, "neighbours": 8, "spins": "half opposed", "J_meV": -1.4}]}, "structure": {"cell": {"a": 3.103, "c": 8.431}, "sites": [["Mg", "2g", 0, 0, 0.2792], ["Zr", "1c", 0.5, 0.5, 0], ["Ag", "1d", 0.5, 0.5, 0.5]], "relaxed_in": "r²SCAN", "starting_structure": "a calculated one from the Alexandria database"}, "ground_state": {"method": "r²SCAN", "program": "dft", "energy_above_hull_meV_per_atom": 51, "magnetic_order": "antiferromagnetic", "kind_of_order_is_decided_in_this_method": false}, "notes_on_the_results": {"notes": ["In this calculation it is a metal.", "All of one atom's couplings add up to: Zr +37.6 meV. In such a sum each counts as positive where it favours this order. The model fades them out between 12 and 24 Å, and each sum is of the faded ones, though the chief couplings are given whole. Pairs that the crystal's symmetry relates have different couplings in this order, which no Heisenberg model on a rigid lattice would give. One cause may be that the order strains the cell, so that the pairs' lengths differ from those listed by up to 0.06 Å. The couplings are therefore averaged, and then add up to: Zr +29.1 meV. In the model, parallel spins lie 2.1 meV per spin above this order, with the structure held.", "Cooled in UppASD, the model ends in a spiral or canted state, 3.5 meV per spin below this order. That gain is 19.3% of the cooled state's energy. In that state the Zr–Zr pairs at 3.10 Å that are opposed in this order have a mean cosine of +0.31, and the Zr–Zr pairs at 3.10 Å that are parallel in this order have a mean cosine of +0.31. That is for the averaged couplings. With those that were calculated, a small turn lowers this order's energy markedly, so a canted state or another order may lie lower.", "In a classical Monte Carlo (UppASD) the cooled state orders at 55 K, against 140 K in mean field. Since that state isn't the collinear order that was calculated, neither of its temperatures is given as a value. Couplings from small turns may not hold so far from the calculated order, so they suggest only that turning some spins would lower it. Moments this small change their size as they turn, which the model leaves out, so the temperatures may be wrong by a factor of two or more.", "The response is on a k-mesh of 256 points, with a smearing of 0.1 eV.", "A metal's distant couplings converge slowly. In our test on 142 metals of up to 16 atoms, by the force theorem, a k-mesh 1.5 times as fine, with the couplings faded out by 36 Å, changed the mean-field temperature by a median 1%. It changed those stiffnesses and magnon speeds that we would give as values by a median 3%, and one in ten by over 14%, and it reversed the order's stability against small turns in 9 of the metals.", "The remaining notes are on the crystal's structure and ground state.", "The magnetic order is undecided, since the lowest states are too close to rank with confidence.", "In its magnetic order, a distortion shifts atoms by up to 0.03 Å, which is averaged out in the structure that is given."]}, "run_times": {"this_property": ["r²SCAN single point (16 atoms, 54 k-points, spin-polarised, light settings): 16 s on 4 vCPUs (AMD EPYC).", "r²SCAN single point with exchange couplings (16 atoms, 256 k-points, spin-polarised): 23 min on 16 vCPUs (Intel Xeon).", "UppASD, classical Heisenberg Monte Carlo temperature scan with the model's ground state (4 spins and 1,432 couplings per cell, supercells of some thousands of spins): 7.9 min on 2 vCPUs (AMD EPYC).", "Together these used 6.5 vCPU-hours."]}}